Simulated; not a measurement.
{"material": "AlAs₀.₃₁₂₅Sb₀.₆₈₇₅/Hg₀.₃₇₅Zn₀.₆₂₅S₀.₂₅Se₀.₇₅ on InP(110)", "family": "junctions between semiconductors of different families", "design": {"substrate": "InP", "face": "110", "first": "AlAs0.3125Sb0.6875", "second": "Hg0.375Zn0.625S0.25Se0.75"}, "junction": "AlAs₀.₃₁₂₅Sb₀.₆₈₇₅/Hg₀.₃₇₅Zn₀.₆₂₅S₀.₂₅Se₀.₇₅ on InP(110)", "substrate": "InP", "face": "110", "method": "VASP. Each layer is strained to the substrate's lattice and relaxed in r²SCAN+rVV10. Its band edges are HSE06's, plus the shift that spin–orbit coupling gives the valence edge in r²SCAN. A superlattice of the two, relaxed in r²SCAN, lines them up. An alloy's conduction edge is the centre of its lowest unfolded valley. Its valence edge comes from the centre of its cell's three top levels, split again by the standard three-band formula, with its parents' calculated splitting under this strain and the cell's own strength of spin–orbit coupling.", "check_against_measurements": {"summary": "Against 14 measured junctions between families, the barrier for holes missed by 0.38 eV on average and by up to 0.75. Ten have germanium or its tin alloy as one side, six of them from one laboratory, and all ten steps came out too large in size. Only two join a III–V to a II–VI, and both came out about 0.2 eV too small. The other two, with silicon and copper chloride, came out 0.6 eV too small, and silicon-rich layers were left out of these rules after that was seen. Ten were measured on (001), where the offset depends on the interface's make-up, and all were calculated on (110). Barriers for electrons missed by 0.34 on average, their changes were no better than predicting none, and the gaps weren't scored.", "properties": {"barrier for holes": {"bar": "missed, with values 0.38 eV off on average against a bar of 0.34, though its error in a change is 0.17 where predicting no change has 0.49", "least_change_taken_as_resolved": "0.65 eV"}}, "failed": {"barrier for electrons": "an error in a change of 0.34 eV, against a bar of 0.17 and 0.33 for predicting no change"}}, "limits": "The atoms are at rest and the interfaces abrupt. Each layer is taken as coherent and uniform, whether or not it could be grown so. This method's gaps are mostly too small, by up to about 0.3 eV in cubic III–V compounds, 0.5 in cubic II–VI ones and 0.9 in ZnO, so it can close a narrow gap that is really open. Real interfaces between families mix and dope each other, which is left out. Against the centre of the top levels in cells of 256 atoms, in r²SCAN without spin–orbit coupling, an alloy's valence edge was mostly within 0.04 eV, but up to 0.12 too low in alloys of very unlike anions, whose highest, partly localised level lay up to 0.18 above it. The small cell also mixes the valleys, so the conduction edge can lie 0.3 eV above the cell's lowest level, and is then uncertain by about 0.1.", "definition": "A barrier is the step in energy that a carrier meets in passing from the first layer into the second, as the mean of the superlattice's two interfaces. For electrons it is the second layer's conduction edge less the first's, and for holes the first layer's valence edge less the second's.", "barriers_eV": {"HSE06": {"electrons": -0.923, "holes": 0.76}, "HSE06 with spin–orbit coupling": {"electrons": -0.923, "holes": 0.857}}, "alignment_as_calculated": "of type II, with electrons in the second layer and holes in the first, whose edges lie 0.26 eV apart (within the method's error of touching)", "first_layer": {"material": "AlAs0.3125Sb0.6875", "cell": "one special quasirandom structure of 32 atoms", "unstrained_a_by_Vegards_law_A": 6.009, "mean_strain_in_plane_percent": -2.06, "strain_along_growth_axis_percent": 1.41, "mean_tensile_stress_in_plane_GPa": -2.7, "mean_bond_lengths_A": {"Al–As": 2.479, "Al–Sb": 2.627}, "band_gap_eV": {"HSE06": 1.325, "HSE06 with spin–orbit coupling": 1.18}, "HSE06_valleys_above_conduction_edge_eV": {"X": [0.23, 0.23, 0.0], "Δ": [0.31, 0.31, 0.08], "L": [0.8, 0.81, 0.45, 0.35], "Γ": [0.91]}, "splitting_of_top_two_valence_bands_from_its_parents_under_this_strain_eV": 0.157, "small_cells_own_highest_level_above_the_valence_edge_eV": 0.012, "structure_before_relaxing": {"cell_A": [[8.323, 0.0, 0.0], [0.0, 11.77, 0.0], [0.0, 0.0, 8.605]], "symbols": ["Al", "As", "Al", "As", "Al", "Sb", "Al", "Sb", "Al", "Sb", "Al", "Sb", "Al", "Sb", "Al", "Sb", "Al", "Sb", "Al", "As", "Al", "Sb", "Al", "As", "Al", "As", "Al", "Sb", "Al", "Sb", "Al", "Sb"], "positions_A": [[0.0, 0.0, 1.076], [0.0, 1.471, 3.227], [2.081, 2.942, 3.227], [2.081, 4.414, 1.076], [0.0, 0.0, 5.378], [0.0, 1.471, 7.529], [2.081, 2.942, 7.529], [2.081, 4.414, 5.378], [0.0, 5.885, 1.076], [0.0, 7.356, 3.227], [2.081, 8.828, 3.227], [2.081, 10.299, 1.076], [0.0, 5.885, 5.378], [0.0, 7.356, 7.529], [2.081, 8.828, 7.529], [2.081, 10.299, 5.378], [4.161, 0.0, 1.076], [4.161, 1.471, 3.227], [6.242, 2.942, 3.227], [6.242, 4.414, 1.076], [4.161, 0.0, 5.378], [4.161, 1.471, 7.529], [6.242, 2.942, 7.529], [6.242, 4.414, 5.378], [4.161, 5.885, 1.076], [4.161, 7.356, 3.227], [6.242, 8.828, 3.227], [6.242, 10.299, 1.076], [4.161, 5.885, 5.378], [4.161, 7.356, 7.529], [6.242, 8.828, 7.529], [6.242, 10.299, 5.378]]}, "structure_after_relaxing": {"cell_A": [[8.323, 0.0, 0.0], [0.0, 11.77, 0.0], [0.0, 0.0, 8.618]], "symbols": ["Al", "As", "Al", "As", "Al", "Sb", "Al", "Sb", "Al", "Sb", "Al", "Sb", "Al", "Sb", "Al", "Sb", "Al", "Sb", "Al", "As", "Al", "Sb", "Al", "As", "Al", "As", "Al", "Sb", "Al", "Sb", "Al", "Sb"], "positions_A": [[-0.016, 0.117, 1.202], [-0.025, 1.559, 3.21], [1.978, 2.971, 3.132], [2.086, 4.414, 1.125], [0.002, 0.142, 5.255], [-0.018, 1.53, 7.554], [2.088, 3.082, 7.661], [2.084, 4.392, 5.36], [-0.007, 5.728, 1.09], [-0.01, 7.264, 3.215], [2.197, 8.694, 3.231], [2.07, 10.277, 1.117], [-0.11, 5.807, 5.382], [-0.015, 7.25, 7.563], [2.071, 8.817, 7.537], [2.072, 10.281, 5.342], [4.175, 0.045, 1.08], [4.174, 1.55, 3.214], [6.331, 3.047, 3.222], [6.24, 4.396, 1.111], [4.159, 0.074, 5.382], [4.182, 1.546, 7.558], [6.237, 3.153, 7.545], [6.233, 4.383, 5.349], [4.174, 5.787, 1.185], [4.183, 7.234, 3.21], [6.135, 8.718, 3.217], [6.253, 10.278, 1.118], [4.264, 5.864, 5.27], [4.179, 7.246, 7.553], [6.254, 8.845, 7.55], [6.251, 10.288, 5.342]]}}, "second_layer": {"material": "Hg0.375Zn0.625S0.25Se0.75", "cell": "one special quasirandom structure of 32 atoms", "unstrained_a_by_Vegards_law_A": 5.774, "mean_strain_in_plane_percent": 1.92, "strain_along_growth_axis_percent": -1.74, "mean_tensile_stress_in_plane_GPa": 2.2, "mean_bond_lengths_A": {"Hg–S": 2.577, "Hg–Se": 2.66, "Zn–S": 2.381, "Zn–Se": 2.478}, "band_gap_eV": {"HSE06": 1.162, "HSE06 with spin–orbit coupling": 1.114}, "HSE06_valleys_above_conduction_edge_eV": {"Γ": [0.0], "L": [1.49, 1.49, 1.67, 1.67], "X": [2.42, 2.42, 2.39], "Δ": [2.49, 2.5, 2.46]}, "splitting_of_top_two_valence_bands_from_its_parents_under_this_strain_eV": 0.129, "small_cells_own_highest_level_above_the_valence_edge_eV": 0.047, "structure_before_relaxing": {"cell_A": [[8.323, 0.0, 0.0], [0.0, 11.77, 0.0], [0.0, 0.0, 8.073]], "symbols": ["Hg", "Se", "Zn", "Se", "Hg", "Se", "Zn", "Se", "Hg", "S", "Zn", "Se", "Zn", "S", "Hg", "Se", "Hg", "Se", "Zn", "Se", "Zn", "Se", "Zn", "S", "Zn", "Se", "Zn", "Se", "Zn", "Se", "Hg", "S"], "positions_A": [[0.0, 0.0, 1.009], [0.0, 1.471, 3.027], [2.081, 2.942, 3.027], [2.081, 4.414, 1.009], [0.0, 0.0, 5.046], [0.0, 1.471, 7.064], [2.081, 2.942, 7.064], [2.081, 4.414, 5.046], [0.0, 5.885, 1.009], [0.0, 7.356, 3.027], [2.081, 8.828, 3.027], [2.081, 10.299, 1.009], [0.0, 5.885, 5.046], [0.0, 7.356, 7.064], [2.081, 8.828, 7.064], [2.081, 10.299, 5.046], [4.161, 0.0, 1.009], [4.161, 1.471, 3.027], [6.242, 2.942, 3.027], [6.242, 4.414, 1.009], [4.161, 0.0, 5.046], [4.161, 1.471, 7.064], [6.242, 2.942, 7.064], [6.242, 4.414, 5.046], [4.161, 5.885, 1.009], [4.161, 7.356, 3.027], [6.242, 8.828, 3.027], [6.242, 10.299, 1.009], [4.161, 5.885, 5.046], [4.161, 7.356, 7.064], [6.242, 8.828, 7.064], [6.242, 10.299, 5.046]]}, "structure_after_relaxing": {"cell_A": [[8.323, 0.0, 0.0], [0.0, 11.77, 0.0], [0.0, 0.0, 8.024]], "symbols": ["Hg", "Se", "Zn", "Se", "Hg", "Se", "Zn", "Se", "Hg", "S", "Zn", "Se", "Zn", "S", "Hg", "Se", "Hg", "Se", "Zn", "Se", "Zn", "Se", "Zn", "S", "Zn", "Se", "Zn", "Se", "Zn", "Se", "Hg", "S"], "positions_A": [[-0.006, 0.066, 1.021], [-0.012, 1.775, 3.044], [2.112, 3.01, 3.068], [2.201, 4.361, 1.016], [-0.045, -0.057, 4.989], [-0.014, 1.739, 6.982], [2.112, 3.018, 6.957], [2.062, 4.517, 4.995], [-0.005, 5.878, 1.089], [-0.025, 7.442, 3.179], [2.039, 8.677, 3.071], [2.055, 10.152, 1.106], [-0.079, 5.875, 4.968], [-0.043, 7.188, 6.887], [2.053, 8.64, 6.957], [2.215, 10.316, 4.904], [4.156, 0.045, 1.007], [4.18, 1.635, 3.143], [6.215, 3.06, 3.115], [6.132, 4.35, 1.018], [4.245, -0.012, 4.964], [4.184, 1.593, 6.864], [6.215, 3.074, 6.908], [6.257, 4.494, 4.99], [4.181, 5.823, 1.074], [4.179, 7.32, 3.04], [6.273, 8.742, 3.12], [6.256, 10.168, 1.121], [4.234, 5.757, 4.956], [4.185, 7.078, 7.008], [6.241, 8.744, 6.927], [6.117, 10.31, 4.89]]}}, "superlattice_before_relaxing": {"cell_A": [[8.323, 0.0, 0.0], [0.0, 11.77, 0.0], [0.0, 0.0, 33.283]], "symbols": ["Al", "As", "Al", "As", "Al", "Sb", "Al", "Sb", "Al", "Sb", "Al", "Sb", "Al", "Sb", "Al", "Sb", "Al", "Sb", "Al", "As", "Al", "Sb", "Al", "As", "Al", "As", "Al", "Sb", "Al", "Sb", "Al", "Sb", "Al", "As", "Al", "As", "Al", "Sb", "Al", "Sb", "Al", "Sb", "Al", "Sb", "Al", "Sb", "Al", "Sb", "Al", "Sb", "Al", "As", "Al", "Sb", "Al", "As", "Al", "As", "Al", "Sb", "Al", "Sb", "Al", "Sb", "Hg", "Se", "Zn", "Se", "Hg", "Se", "Zn", "Se", "Hg", "S", "Zn", "Se", "Zn", "S", "Hg", "Se", "Hg", "Se", "Zn", "Se", "Zn", "Se", "Zn", "S", "Zn", "Se", "Zn", "Se", "Zn", "Se", "Hg", "S", "Hg", "Se", "Zn", "Se", "Hg", "Se", "Zn", "Se", "Hg", "S", "Zn", "Se", "Zn", "S", "Hg", "Se", "Hg", "Se", "Zn", "Se", "Zn", "Se", "Zn", "S", "Zn", "Se", "Zn", "Se", "Zn", "Se", "Hg", "S"], "positions_A": [[8.307, 0.117, 1.202], [8.297, 1.559, 3.21], [1.978, 2.971, 3.132], [2.086, 4.414, 1.125], [0.002, 0.142, 5.255], [8.305, 1.53, 7.554], [2.088, 3.082, 7.661], [2.084, 4.392, 5.36], [8.316, 5.728, 1.09], [8.312, 7.264, 3.215], [2.197, 8.694, 3.231], [2.07, 10.277, 1.117], [8.213, 5.807, 5.382], [8.307, 7.25, 7.563], [2.071, 8.817, 7.537], [2.072, 10.281, 5.342], [4.175, 0.045, 1.08], [4.174, 1.55, 3.214], [6.331, 3.047, 3.222], [6.24, 4.396, 1.111], [4.159, 0.074, 5.382], [4.182, 1.546, 7.558], [6.237, 3.153, 7.545], [6.233, 4.383, 5.349], [4.174, 5.787, 1.185], [4.183, 7.234, 3.21], [6.135, 8.718, 3.217], [6.253, 10.278, 1.118], [4.264, 5.864, 5.27], [4.179, 7.246, 7.553], [6.254, 8.845, 7.55], [6.251, 10.288, 5.342], [8.307, 0.117, 9.819], [8.297, 1.559, 11.828], [1.978, 2.971, 11.749], [2.086, 4.414, 9.742], [0.002, 0.142, 13.873], [8.305, 1.53, 16.172], [2.088, 3.082, 16.278], [2.084, 4.392, 13.978], [8.316, 5.728, 9.707], [8.312, 7.264, 11.833], [2.197, 8.694, 11.849], [2.07, 10.277, 9.735], [8.213, 5.807, 13.999], [8.307, 7.25, 16.18], [2.071, 8.817, 16.155], [2.072, 10.281, 13.96], [4.175, 0.045, 9.698], [4.174, 1.55, 11.832], [6.331, 3.047, 11.84], [6.24, 4.396, 9.729], [4.159, 0.074, 14.0], [4.182, 1.546, 16.175], [6.237, 3.153, 16.163], [6.233, 4.383, 13.966], [4.174, 5.787, 9.803], [4.183, 7.234, 11.828], [6.135, 8.718, 11.834], [6.253, 10.278, 9.736], [4.264, 5.864, 13.888], [4.179, 7.246, 16.171], [6.254, 8.845, 16.168], [6.251, 10.288, 13.959], [8.317, 0.066, 18.257], [8.31, 1.775, 20.28], [2.112, 3.01, 20.303], [2.201, 4.361, 18.252], [8.278, 11.713, 22.224], [8.309, 1.739, 24.218], [2.112, 3.018, 24.192], [2.062, 4.517, 22.23], [8.317, 5.878, 18.325], [8.298, 7.442, 20.415], [2.039, 8.677, 20.307], [2.055, 10.152, 18.342], [8.244, 5.875, 22.203], [8.279, 7.188, 24.123], [2.053, 8.64, 24.192], [2.215, 10.316, 22.139], [4.156, 0.045, 18.242], [4.18, 1.635, 20.378], [6.215, 3.06, 20.35], [6.132, 4.35, 18.253], [4.245, 11.758, 22.199], [4.184, 1.593, 24.1], [6.215, 3.074, 24.143], [6.257, 4.494, 22.225], [4.181, 5.823, 18.309], [4.179, 7.32, 20.275], [6.273, 8.742, 20.355], [6.256, 10.168, 18.356], [4.234, 5.757, 22.192], [4.185, 7.078, 24.243], [6.241, 8.744, 24.163], [6.117, 10.31, 22.125], [8.317, 0.066, 26.28], [8.31, 1.775, 28.304], [2.112, 3.01, 28.327], [2.201, 4.361, 26.275], [8.278, 11.713, 30.248], [8.309, 1.739, 32.241], [2.112, 3.018, 32.216], [2.062, 4.517, 30.254], [8.317, 5.878, 26.348], [8.298, 7.442, 28.438], [2.039, 8.677, 28.33], [2.055, 10.152, 26.365], [8.244, 5.875, 30.227], [8.279, 7.188, 32.147], [2.053, 8.64, 32.216], [2.215, 10.316, 30.163], [4.156, 0.045, 26.266], [4.18, 1.635, 28.402], [6.215, 3.06, 28.374], [6.132, 4.35, 26.277], [4.245, 11.758, 30.223], [4.184, 1.593, 32.124], [6.215, 3.074, 32.167], [6.257, 4.494, 30.249], [4.181, 5.823, 26.333], [4.179, 7.32, 28.299], [6.273, 8.742, 28.379], [6.256, 10.168, 26.38], [4.234, 5.757, 30.216], [4.185, 7.078, 32.267], [6.241, 8.744, 32.186], [6.117, 10.31, 30.149]]}, "superlattice_after_relaxing": {"cell_A": [[8.323, 0.0, 0.0], [0.0, 11.77, 0.0], [0.0, 0.0, 33.283]], "symbols": ["Al", "As", "Al", "As", "Al", "Sb", "Al", "Sb", "Al", "Sb", "Al", "Sb", "Al", "Sb", "Al", "Sb", "Al", "Sb", "Al", "As", "Al", "Sb", "Al", "As", "Al", "As", "Al", "Sb", "Al", "Sb", "Al", "Sb", "Al", "As", "Al", "As", "Al", "Sb", "Al", "Sb", "Al", "Sb", "Al", "Sb", "Al", "Sb", "Al", "Sb", "Al", "Sb", "Al", "As", "Al", "Sb", "Al", "As", "Al", "As", "Al", "Sb", "Al", "Sb", "Al", "Sb", "Hg", "Se", "Zn", "Se", "Hg", "Se", "Zn", "Se", "Hg", "S", "Zn", "Se", "Zn", "S", "Hg", "Se", "Hg", "Se", "Zn", "Se", "Zn", "Se", "Zn", "S", "Zn", "Se", "Zn", "Se", "Zn", "Se", "Hg", "S", "Hg", "Se", "Zn", "Se", "Hg", "Se", "Zn", "Se", "Hg", "S", "Zn", "Se", "Zn", "S", "Hg", "Se", "Hg", "Se", "Zn", "Se", "Zn", "Se", "Zn", "S", "Zn", "Se", "Zn", "Se", "Zn", "Se", "Hg", "S"], "positions_A": [[8.309, 0.324, 1.177], [8.294, 1.707, 3.208], [1.974, 3.121, 3.109], [2.077, 4.464, 1.06], [0.001, 0.254, 5.212], [8.304, 1.667, 7.486], [2.087, 3.218, 7.617], [2.085, 4.547, 5.326], [8.314, 5.789, 0.902], [8.312, 7.385, 3.03], [2.196, 8.82, 3.239], [2.073, 10.495, 1.203], [8.214, 5.966, 5.252], [8.303, 7.38, 7.468], [2.067, 8.943, 7.547], [2.068, 10.395, 5.352], [4.169, 0.246, 0.918], [4.172, 1.686, 3.119], [6.329, 3.196, 3.219], [6.246, 4.458, 1.099], [4.156, 0.187, 5.283], [4.18, 1.678, 7.457], [6.236, 3.291, 7.498], [6.232, 4.543, 5.32], [4.169, 5.807, 1.13], [4.183, 7.361, 3.11], [6.136, 8.852, 3.194], [6.249, 10.491, 1.145], [4.262, 6.018, 5.199], [4.178, 7.383, 7.498], [6.252, 8.976, 7.552], [6.25, 10.401, 5.333], [8.305, 0.252, 9.736], [8.296, 1.699, 11.724], [1.975, 3.116, 11.71], [2.083, 4.553, 9.698], [0.002, 0.248, 13.721], [8.316, 1.715, 15.92], [2.111, 3.19, 16.239], [2.096, 4.538, 13.952], [8.312, 5.865, 9.622], [8.31, 7.392, 11.76], [2.194, 8.825, 11.857], [2.068, 10.411, 9.736], [8.208, 5.931, 13.927], [8.3, 7.5, 16.021], [2.13, 8.94, 16.212], [2.075, 10.404, 13.986], [4.173, 0.177, 9.602], [4.17, 1.694, 11.728], [6.327, 3.186, 11.785], [6.238, 4.533, 9.678], [4.154, 0.193, 13.866], [4.17, 1.639, 16.041], [6.21, 3.248, 16.083], [6.217, 4.526, 13.915], [4.173, 5.924, 9.74], [4.183, 7.376, 11.763], [6.136, 8.855, 11.856], [6.251, 10.411, 9.74], [4.264, 6.032, 13.826], [4.183, 7.33, 16.134], [6.191, 8.983, 16.264], [6.243, 10.416, 14.006], [8.3, 0.002, 17.978], [8.307, 1.583, 20.208], [2.107, 2.808, 20.35], [2.176, 4.338, 18.364], [8.279, 11.602, 22.203], [8.311, 1.569, 24.261], [2.115, 2.852, 24.238], [2.061, 4.34, 22.267], [8.313, 6.039, 18.257], [8.298, 7.304, 20.545], [2.041, 8.507, 20.346], [2.063, 10.027, 18.357], [8.247, 5.702, 22.285], [8.284, 7.028, 24.195], [2.049, 8.502, 24.205], [2.212, 10.175, 22.15], [4.179, 0.001, 18.161], [4.19, 1.472, 20.425], [6.225, 2.884, 20.364], [6.158, 4.319, 18.285], [4.247, 11.605, 22.251], [4.186, 1.428, 24.16], [6.217, 2.909, 24.185], [6.261, 4.321, 22.252], [4.185, 5.819, 18.259], [4.183, 7.169, 20.341], [6.273, 8.57, 20.428], [6.258, 10.039, 18.418], [4.234, 5.586, 22.244], [4.183, 6.92, 24.292], [6.245, 8.593, 24.194], [6.124, 10.168, 22.161], [8.326, -0.065, 26.361], [8.31, 1.614, 28.422], [2.118, 2.846, 28.391], [2.204, 4.189, 26.331], [8.285, 11.517, 30.339], [8.314, 1.603, 32.405], [2.107, 3.012, 32.379], [2.065, 4.363, 30.309], [8.325, 5.712, 26.413], [8.299, 7.278, 28.506], [2.043, 8.517, 28.381], [2.05, 9.988, 26.407], [8.249, 5.705, 30.275], [8.296, 6.991, 32.24], [1.997, 8.676, 32.517], [2.217, 10.128, 30.22], [4.154, -0.125, 26.331], [4.185, 1.475, 28.471], [6.213, 2.91, 28.446], [6.136, 4.183, 26.333], [4.246, 11.554, 30.249], [4.18, 1.515, 32.159], [6.219, 3.057, 32.365], [6.258, 4.339, 30.332], [4.183, 5.66, 26.386], [4.181, 7.152, 28.361], [6.271, 8.581, 28.409], [6.269, 10.012, 26.417], [4.235, 5.609, 30.297], [4.169, 7.018, 32.322], [6.294, 8.724, 32.425], [6.122, 10.129, 30.18]]}, "run_times": ["r²SCAN+rVV10 relaxation of a strained layer in VASP, 2 runs (32 atoms): 1,334 to 3,102 s each on 16 vCPUs (AMD EPYC, Intel Xeon).", "r²SCAN and HSE06 levels of a strained layer in VASP, 2 runs (32 atoms): 744 to 1,813 s each on 16 vCPUs (AMD EPYC).", "r²SCAN levels of a strained layer, without and with spin–orbit coupling, in VASP, 2 runs (32 atoms): 442 to 637 s each on 16 vCPUs (AMD EPYC, Intel Xeon).", "r²SCAN relaxation of the superlattice in VASP (128 atoms): 2,833 s on 60 vCPUs (Intel Xeon)."]}